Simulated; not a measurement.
{"formula": "Pd5Zn4In", "space_group": "P4/mmm", "property": "orbital make-up of the electronic states", "method": {"name": "r²SCAN, with Löwdin's projections of the states", "program": "our DFT code", "known_error": "In our tests on 61 crystals, our DFT code and VASP agreed within 0.05 eV on a centre and 1 point on a share nine times in ten, but another choice of orbitals often changes a share by 10 to 60% of itself, and typically moves a centre by 0.1 eV, or by 0.3 for an early metal's d and 0.7 for a metal's p."}, "notes": ["Our DFT code projects the states on free atoms' orbitals, made orthogonal by Löwdin's method, and our own script averages over energy, so counts and shares are approximate.", "A shell's centre is the mean energy of the middle 80% of its filled states, over all its element's atoms, and its marks are the means around their 10% and 90% points. Its count includes its share of the bonds, so a formally empty shell has one too.", "In our tests against measurement (in arXiv:1505.05245 and arXiv:2007.11150), r²SCAN put the d states of Zn and Cd 1.6 to 3.2 eV too high.", "Energies are from the Fermi level, and states are counted down to −12 eV, or −17 for Zn 3d, In 5s and In 5p. A shell may have gaps between its marks, so its centre is a mean and needn't be a level. Weight in a distant band can pull a mark far out, and the centre too.", "Densities of states are of both spins, and are converged to about 5%, except beside narrow peaks and in dips. Those at the Fermi level are averaged over about 0.1 eV, so beside a steep edge they take in its tail.", "These states are calculated without spin–orbit coupling, which would split In 5p."], "caution": "Some of these results are doubtful; see the notes after them.", "structure": {"cell": {"a": 3.049, "c": 15.723}, "sites": [["Pd", "1a", 0, 0, 0], ["Pd", "2g", 0, 0, 0.1898], ["Pd", "2g", 0, 0, 0.3822], ["Zn", "2h", 0.5, 0.5, 0.0953], ["Zn", "2h", 0.5, 0.5, 0.2864], ["In", "1d", 0.5, 0.5, 0.5]], "relaxed_in": "r²SCAN", "starting_structure": "a calculated one from the Alexandria database"}, "values": {"filled_shells": {"Pd 4d": {"electrons_per_atom": 9.5, "centre_eV": -3.33, "lower_mark_eV": -5.4, "upper_mark_eV": -2.0}, "Zn 3d": {"electrons_per_atom": 10.0, "centre_eV": -7.51, "lower_mark_eV": -7.8, "upper_mark_eV": -6.6}, "In 5s": {"electrons_per_atom": 1.0, "centre_eV": -6.76, "lower_mark_eV": -9.4, "upper_mark_eV": -2.3}, "In 5p": {"electrons_per_atom": 2.3, "centre_eV": -3.88, "lower_mark_eV": -7.8, "upper_mark_eV": -0.6}}, "states_at_the_fermi_level_per_eV_per_atom": 0.34, "mean_states_per_eV_per_atom_in_ranges_from_the_fermi_level": {"−1.5 to 0 eV": 0.26, "−0.3 to 0 eV": 0.37, "0 to 0.3 eV": 0.32, "0 to 1.5 eV": 0.29}, "shares_at_the_fermi_level_percent": {"Pd 4d": 34, "In 5p": 11, "In 5s": 2, "Zn 3d": 1, "the rest": 52}, "states_at_the_fermi_level_per_eV_per_atom_of_its_element": {"Pd 4d": 0.23, "Zn 3d": 0.007, "In 5s": 0.081, "In 5p": 0.37}}, "ground_state": {"method": "r²SCAN", "program": "our DFT code", "energy_above_hull_meV_per_atom": 15, "magnetic_order": "none"}, "notes_on_the_results": {"notes": ["Within 1.5 eV of the Fermi level the density of states, per eV and atom and averaged over about 0.1 eV, is highest (0.38) at the lower end of that range. Within 1.5 eV of the Fermi level it is lowest (0.19) at −1.10 eV.", "The rest of the states lies in shells that aren't named, such as most elements' outer s, or in no orbital, as between the atoms. At the Fermi level it is so large that the named shells are a poor description. Most metals' empty p shells aren't projected on, so their neighbours' counts and shares take in part of that weight."]}, "run_times": {"this_property": ["Our DFT code, r²SCAN single point with density of states (10 atoms, 432 k-points, 2,205-point k-mesh for the density of states): 18 s on 16 vCPUs (AMD EPYC)."]}}